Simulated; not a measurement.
{"formula": "InGeF5", "space_group": "C2/m", "property": "orbital make-up of the electronic states", "method": {"name": "r²SCAN+rVV10, with Löwdin's projections of the states", "program": "our DFT code", "known_error": "In our tests on 61 crystals, our DFT code and VASP agreed within 0.05 eV on a centre and 1 point on a share nine times in ten, but another choice of orbitals often changes a share by 10 to 60% of itself, and typically moves a centre by 0.1 eV, or by 0.3 for an early metal's d and 0.7 for a metal's p."}, "notes": ["Our DFT code projects the states on free atoms' orbitals, made orthogonal by Löwdin's method, and our own script averages over energy, so counts and shares are approximate.", "A shell's centre is the mean energy of the middle 80% of its filled states, over all its element's atoms, and its marks are the means around their 10% and 90% points. Its count includes its share of the bonds, so a formally empty shell has one too.", "What a shell has below the lowest energy that is counted, as in the 2s bands of N, O and F, is left out, so its count can be short.", "Energies are from the valence-band top, and states are counted down to −12 eV, or −17 for In 5s and Ge 4s. A shell may have gaps between its marks, so its centre is a mean and needn't be a level. Weight in a distant band can pull a mark far out, and the centre too.", "The shares of the highest filled and the lowest empty state are means over any states that are degenerate with them. Those within 0.3 eV can differ, since a flatter band nearby can outweigh that state.", "The rest of the states lies in shells that aren't named, such as most elements' outer s, or in no orbital, as between the atoms.", "These states are calculated without spin–orbit coupling, which would split In 5p.", "The remaining notes are on the crystal's structure and ground state.", "The gap of a halide in r²SCAN+rVV10 is typically 25 to 35% too narrow, by our tests."], "caution": "The crystal's structure or ground state is in some doubt; see the notes after the results.", "structure": {"cell": {"a": 9.576, "b": 4.085, "c": 6.593, "beta": 124.91}, "sites": [["In", "2a", 0, 0, 0], ["Ge", "2d", 0, 0.5, 0.5], ["F", "2b", 0, 0.5, 0], ["F", "4i", 0.0513, 0, 0.3531], ["F", "4i", 0.2605, 0, 0.1714]], "relaxed_in": "r²SCAN+rVV10", "starting_structure": "a calculated one from the Alexandria database"}, "values": {"filled_shells": {"In 5s": {"electrons_per_atom": 0.4, "centre_eV": -6.38, "lower_mark_eV": -7.7, "upper_mark_eV": -3.4}, "In 5p": {"electrons_per_atom": 0.5, "centre_eV": -4.66, "lower_mark_eV": -6.3, "upper_mark_eV": -2.7}, "Ge 4s": {"electrons_per_atom": 1.9, "centre_eV": -4.46, "lower_mark_eV": -7.7, "upper_mark_eV": -0.2}, "Ge 4p": {"electrons_per_atom": 0.7, "centre_eV": -4.46, "lower_mark_eV": -5.5, "upper_mark_eV": -3.5}, "F 2p": {"electrons_per_atom": 5.6, "centre_eV": -3.64, "lower_mark_eV": -5.7, "upper_mark_eV": -2.5}}, "shares_within_0.3_eV_of_the_valence_band_top_percent": {"F 2p": 54, "Ge 4s": 42, "In 5p": 1, "In 5s": 1, "the rest": 2}, "shares_within_0.3_eV_of_the_conduction_band_bottom_percent": {"Ge 4p": 73, "In 5s": 10, "F 2p": 8, "In 5p": 1, "the rest": 7}, "shares_of_the_highest_filled_state_percent": {"F 2p": 55, "Ge 4s": 41, "In 5s": 1, "the rest": 2}, "shares_of_the_lowest_empty_state_percent": {"Ge 4p": 65, "In 5s": 19, "F 2p": 6, "the rest": 10}}, "ground_state": {"method": "r²SCAN+rVV10", "program": "our DFT code", "energy_above_hull_meV_per_atom": 158, "magnetic_order": "none"}, "notes_on_the_results": {"notes": ["The remaining notes are on the crystal's structure and ground state.", "The crystal's relaxation moved far from the starting structure."]}, "run_times": {"this_property": ["Our DFT code, r²SCAN+rVV10 single point with density of states (7 atoms, 7×7×7 k-mesh, 16×16×16 k-mesh for the density of states): 26 s on 16 vCPUs (Intel Xeon)."]}}